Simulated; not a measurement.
{"formula": "Fe0.5Al0.5BO3", "space_group": "R-3c", "property": "random alloy", "of": {"alloy": "Fe1-xAlxBO3", "x": 0.5}, "method": {"name": "r²SCAN+U (U = 2.5 eV on Fe) on a special quasirandom cell of 80 atoms, at 0 K and without the entropy of mixing; the gap is HSE06's without spin–orbit coupling, from that cell's highest filled level to its lowest empty one", "program": "The DFT code, and icet 4.0 for the arrangement", "known_error": "In our tests on 44 magnetic insulators of 3d metals, HSE06 missed the measured gap, mostly an edge of absorption, by 0.7 eV on average, and was usually too wide."}, "notes": ["The gap is that of one small arrangement, whose outermost levels may lie on a few atoms, so it can differ in a larger cell.", "r²SCAN+U can choose the wrong magnetic order for an end member, or give one to a crystal that really has none.", "The distances are means over each shared site's 6 nearest atoms.", "The formation energy is relative to fcc Al, Fe's fitted energy, α-rhombohedral B and O₂'s fitted energy."], "structure": {"cell": {"a": 4.549, "c": 14.172}, "sites": [[{"Fe": 0.5, "Al": 0.5}, "6b", 0, 0, 0], ["B", "6a", 0, 0, 0.25], ["O", "18e", 0.3025, 0, 0.25]], "relaxed_in": "r²SCAN+U", "starting_structure": "one between the relaxed FeBO3 and AlBO3, both begun in the structure of FeBO3, which is a measured one from the Crystallography Open Database"}, "values": {"band_gap_eV": 3.83, "mixing_energy_meV_per_atom": 9.5, "interaction_parameter_eV_per_shared_site": 0.189, "formation_energy_eV_per_atom": -2.611, "net_spin_moment_μB_per_atom": 0.0, "mean_sizes_of_spin_moments_in_atomic_spheres_μB": {"Fe": 4.03}, "density_g_per_cm3": 3.93, "volume_Å3_per_atom": 8.47, "volume_above_vegards_law_percent": 0.2, "mean_nearest_neighbour_distances_Å": {"Fe–O": 2.03, "Al–O": 1.94}}, "ground_state": {"method": "r²SCAN+U", "program": "dft", "energy_above_hull_meV_per_atom": 9}, "notes_on_the_results": {"notes": ["The cell's spins were started in the antiferromagnetic order that was found for FeBO3. No other start was tried, so a lower state may exist, and a real alloy's spins may be disordered. The mixing energy is taken from each end member's own lowest state, which for AlBO3 has no moments.", "The structure is the supercell's average, in FeBO3's symmetry, and the atoms lie up to 0.11 Å from its sites. A learned potential took the relaxation's first steps, and DFT finished it."]}, "run_times": {"this_property": ["r²SCAN+U single point, 12 runs: from 4 s (10 atoms, 100 k-points, light settings) to 13 s (20 atoms, 64 k-points, spin-polarised, light settings) on 4 vCPUs, summing to 1.7 min.", "r²SCAN+U relaxation, 2 runs (10 atoms, 100 k-points, spin-polarised): 8 s (6 steps) and 11 s (5 steps) on 4 vCPUs (Intel Xeon).", "r²SCAN+U single point with band energies, 2 runs (10 atoms, 448 k-points, spin-polarised): 5 s (bands at 58 k-points) and 7 s (bands at 139 k-points) on 16 vCPUs (AMD EPYC).", "The learned potential PET-MAD, first guess at the structure, which DFT may not use (10 atoms): 14 s on 4 vCPUs (Intel Xeon).", "r²SCAN single point, 2 runs (10 atoms): 5 s (100 k-points, spin-polarised) and 5 s (675 k-points) on 4 vCPUs (Intel Xeon).", "r²SCAN relaxation (10 atoms, 100 k-points, 5 steps): 6 s on 4 vCPUs (Intel Xeon).", "r²SCAN single point with band energies, 4 runs (10 atoms, 675 k-points): from 6 s (bands at 24 k-points) to 8 s (bands at 91 k-points) on 4 vCPUs (Intel Xeon), summing to 28 s.", "The learned potential PET-OMat, relaxations of the shaken end members, with the choice of their supercell (80 atoms): 27 s on 4 vCPUs (AMD EPYC).", "icet and the learned potential PET-OMat, search for a special quasirandom structure, and its relaxation to start DFT from (80 atoms): 30 s on 4 vCPUs (Intel Xeon).", "r²SCAN+U relaxation (80 atoms, 18 k-points, spin-polarised, 4 steps): 59 s on 16 vCPUs (AMD EPYC).", "r²SCAN+U single point (80 atoms, 60 k-points, spin-polarised): 2.3 min on 16 vCPUs (AMD EPYC).", "r²SCAN+U single point with band energies, 2 runs (80 atoms, 60 k-points, spin-polarised): 3.2 min (bands at 32 k-points) and 5.6 min (bands at 95 k-points) on 16 vCPUs (AMD EPYC).", "HSE06 single point with band energies (80 atoms, 12 k-points, bands at 2 k-points, spin-polarised): 2.2 min on 32 vCPUs (AMD EPYC).", "Together these used 4.7 vCPU-hours.", "Its runs, timed or not, include those on its pure end members."]}}